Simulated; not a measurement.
{"material": "amorphous Hf₅₈Zr₄₂ oxide", "family": "amorphous high-κ oxides", "design": {"base": "Hf", "second": "Zr", "second_percent": 42, "third": null, "third_percent": 0, "fourth": null, "fourth_percent": 0, "nitrogen": 0}, "nominal_atomic_percent": {"Hf": 19.33, "O": 66.67, "Zr": 14.0}, "method": "One cell of this glass, which learned potentials quenched from the melt and DFT then relaxed. One cell's values scatter about the glass's. Springs kept the hot anions from pairing. So fast a quench leaves more disorder than a real glass has, and the composition may really crystallise or unmix. VASP then calculated the cells in r²SCAN+rVV10 at one k-point, without spin. A cell counts as relaxed if no force is over 0.15 eV/Å. A learned potential proposes how the ions follow a strain or a field, and directions in which it slides are pinned. That can leave one cell's modulus a fifth too high. The moduli are Voigt's averages, an upper bound. Neighbours are counted within 1.32 times the cation's usual distance to its three nearest anions, and their means are over the cations. The mean bond length averages each kind of bond's median. The formation energy is from the elements' crystals and molecules, whose runs had their own cutoff and k-meshes, with no correction. The electrons' responses are plain r²SCAN's. The spectrum is of independent electrons on a finer mesh, with the empty bands raised by HSE06's shift. Tauc's line is fitted where α is 30,000 to 200,000 per cm, and no gap is given where it ends well below the cells' lowest transitions. The index is at 633 nm, from ε∞ in a finite field, with that spectrum's dispersion.", "check_against_measurements": {"summary": "Against measurements on dense films and bulk glasses of oxides and oxynitrides, this method's mean error, and its root-mean-square error in a change, were: density 1% low and 5% (45 cases); Young's modulus 18% low and 21% (29 cases); index 1% high and 3% (34 cases); dielectric constant κ 3% low and 37% (76 cases); Tauc gap 13% low and 23% (31 cases, and 1 with no value). Over amorphous materials of all sorts, they were 1% high and 2% for 50 bond lengths, and 1% high and 13% for 53 coordination numbers. No formation energy or thermal conductivity was compared.", "properties": {"density": {"bar": "met", "least_change_taken_as_resolved": "12%"}, "Young's modulus": {"bar": "missed, with an error in a change of 21% (23% among films), against a bar of 11% and 64% for predicting no change", "least_change_taken_as_resolved": "26%"}, "refractive index": {"bar": "missed, with an error in a change of 4.1% among films, against a bar of 3.5% and 19% for predicting no change", "least_change_taken_as_resolved": "7%"}, "dielectric constant κ": {"bar": "missed, with an error in a change of 37% (45% among films), against a bar of 15% and 90% for predicting no change", "least_change_taken_as_resolved": "57%"}, "Tauc gap": {"bar": "missed, with an error in a change of 23%, against a bar of 9% and 39% for predicting no change", "least_change_taken_as_resolved": "26%"}, "mean bond length": {"bar": "missed, with an error in a change of 2.7% among films, against a bar of 2% and 22% for predicting no change", "least_change_taken_as_resolved": "4%"}, "mean coordination number": {"bar": "missed, with an error in a change of 13% (15% among films), against a bar of 10% and 69% for predicting no change", "least_change_taken_as_resolved": "17%"}}}, "known_limit": "In the comparison with measurements, five of nine films with much La or Zr had a calculated κ of 1.6 to 1.8 times the measured one, though two of LaLuO₃ had a third too little. So a rise in κ that comes from adding either may not be real.", "atoms_in_the_cell": {"Hf": 20, "O": 68, "Zr": 14}, "density_g_per_cm3": 7.326, "youngs_modulus_gpa": 137.926, "mean_coordination": 6.235, "mean_bond_length_angstrom": 2.104, "formation_energy_ev_per_atom": -3.681, "bulk_modulus_gpa": 108.907, "shear_modulus_gpa": 53.504, "failures": [], "structure_from_the_learned_potential": {"cubic_cell_side_angstrom": 11.05, "positions_angstrom": {"Hf": [[8.618, 4.76, 9.683], [1.698, 10.449, 3.4], [6.752, 5.779, 0.899], [7.786, 5.48, 6.507], [6.812, 8.495, 2.721], [4.785, 0.59, 2.674], [7.277, 0.48, 8.168], [4.012, 4.172, 7.103], [9.691, 0.535, 10.402], [2.021, 1.115, 6.996], [2.742, 7.345, 7.357], [0.084, 5.58, 1.025], [6.151, 10.207, 10.93], [7.169, 2.6, 1.496], [6.043, 2.437, 5.366], [0.604, 8.521, 9.469], [9.994, 7.447, 4.051], [9.175, 8.22, 0.442], [3.375, 8.766, 0.985], [9.603, 2.421, 7.004]], "O": [[5.336, 2.564, 3.006], [7.91, 10.663, 9.993], [10.183, 3.738, 5.533], [8.278, 2.197, 3.198], [3.637, 10.686, 4.059], [6.112, 10.414, 6.856], [7.37, 3.917, 5.232], [9.62, 10.139, 0.945], [2.552, 2.86, 6.514], [6.089, 0.918, 1.074], [7.176, 4.448, 2.47], [1.619, 9.354, 0.269], [4.565, 8.363, 7.277], [0.593, 1.808, 10.739], [5.234, 2.525, 7.122], [0.327, 9.086, 4.176], [3.965, 10.246, 10.697], [1.785, 4.713, 0.306], [3.267, 7.035, 0.204], [8.658, 5.986, 4.587], [7.889, 6.417, 8.835], [8.879, 1.62, 0.869], [9.5, 8.525, 9.506], [4.878, 4.508, 1.069], [3.562, 10.872, 6.774], [5.863, 6.659, 2.543], [5.231, 9.625, 1.855], [0.237, 10.553, 9.721], [11.025, 7.341, 0.014], [5.713, 8.858, 9.445], [5.629, 0.464, 9.304], [8.937, 1.661, 8.864], [2.491, 5.543, 6.34], [5.866, 5.285, 7.201], [10.477, 4.521, 10.331], [9.119, 8.739, 5.367], [0.439, 6.818, 2.612], [9.449, 0.309, 4.766], [3.196, 5.585, 3.232], [7.762, 1.522, 6.394], [7.343, 3.873, 10.928], [11.033, 8.864, 7.404], [8.479, 4.003, 7.809], [5.945, 0.53, 4.511], [3.059, 3.837, 9.168], [7.118, 8.406, 0.605], [9.712, 6.278, 7.024], [2.584, 8.615, 2.786], [6.208, 8.855, 4.6], [7.203, 7.501, 6.8], [4.699, 4.057, 5.072], [1.39, 0.1, 5.273], [8.645, 10.23, 7.236], [2.607, 0.772, 8.965], [10.179, 4.412, 2.313], [8.687, 6.118, 0.373], [2.924, 0.38, 1.745], [11.012, 0.956, 7.12], [5.71, 6.07, 10.28], [2.924, 8.167, 5.424], [0.202, 3.546, 7.975], [0.42, 6.418, 5.083], [8.765, 7.793, 2.487], [0.302, 0.523, 2.569], [2.476, 8.9, 8.712], [7.827, 10.242, 3.11], [3.906, 6.142, 8.512], [1.033, 6.609, 8.305]], "Zr": [[5.862, 7.037, 8.411], [1.958, 0.231, 10.794], [4.239, 10.152, 8.567], [1.119, 3.475, 9.793], [3.766, 5.273, 10.559], [8.986, 4.078, 3.828], [4.949, 4.708, 3.167], [4.558, 9.599, 5.518], [7.618, 10.425, 5.271], [2.049, 6.98, 3.95], [10.706, 10.208, 5.914], [0.416, 5.262, 6.772], [8.984, 8.128, 7.599], [9.393, 0.457, 2.618]]}}, "structure_relaxed_by_dft": {"cubic_cell_side_angstrom": 11.039, "positions_angstrom": {"Hf": [[8.607, 4.753, 9.669], [1.696, 10.437, 3.403], [6.746, 5.785, 0.901], [7.778, 5.477, 6.498], [6.808, 8.49, 2.73], [4.78, 0.587, 2.672], [7.258, 0.504, 8.166], [4.014, 4.166, 7.104], [9.684, 0.535, 10.388], [2.014, 1.112, 6.997], [2.734, 7.342, 7.356], [0.086, 5.567, 1.013], [6.145, 10.204, 10.919], [7.165, 2.597, 1.491], [6.031, 2.425, 5.358], [0.608, 8.496, 9.466], [9.988, 7.442, 4.043], [9.154, 8.217, 0.434], [3.387, 8.753, 0.992], [9.595, 2.41, 6.993]], "O": [[5.345, 2.557, 3.008], [7.897, 10.652, 9.967], [10.16, 3.736, 5.524], [8.262, 2.193, 3.203], [3.635, 10.666, 4.05], [6.099, 10.406, 6.871], [7.34, 3.925, 5.215], [9.592, 10.133, 0.936], [2.552, 2.856, 6.512], [6.095, 0.91, 1.081], [7.18, 4.447, 2.463], [1.63, 9.325, 0.264], [4.555, 8.357, 7.267], [0.571, 1.799, 10.723], [5.25, 2.524, 7.137], [0.318, 9.075, 4.159], [3.969, 10.231, 10.692], [1.786, 4.706, 0.293], [3.288, 7.025, 0.204], [8.648, 5.988, 4.583], [7.881, 6.401, 8.797], [8.867, 1.622, 0.864], [9.491, 8.512, 9.495], [4.896, 4.511, 1.08], [3.558, 10.877, 6.764], [5.875, 6.653, 2.564], [5.231, 9.619, 1.865], [0.237, 10.53, 9.72], [11.008, 7.34, 0.034], [5.717, 8.854, 9.43], [5.613, 0.476, 9.306], [8.929, 1.668, 8.851], [2.483, 5.535, 6.35], [5.851, 5.291, 7.177], [10.469, 4.516, 10.306], [9.112, 8.736, 5.36], [0.437, 6.797, 2.608], [9.446, 0.325, 4.763], [3.224, 5.606, 3.227], [7.746, 1.523, 6.373], [7.338, 3.867, 10.918], [11.031, 8.854, 7.396], [8.476, 3.997, 7.79], [5.928, 0.517, 4.511], [3.066, 3.826, 9.155], [7.097, 8.393, 0.613], [9.707, 6.275, 7.014], [2.576, 8.609, 2.781], [6.197, 8.846, 4.602], [7.193, 7.502, 6.783], [4.673, 4.029, 5.077], [1.39, 0.106, 5.268], [8.634, 10.232, 7.226], [2.598, 0.778, 8.964], [10.145, 4.412, 2.293], [8.676, 6.113, 0.348], [2.928, 0.368, 1.742], [10.995, 0.942, 7.121], [5.719, 6.057, 10.26], [2.904, 8.168, 5.424], [0.197, 3.523, 7.958], [0.42, 6.418, 5.081], [8.761, 7.788, 2.477], [0.306, 0.509, 2.536], [2.473, 8.899, 8.704], [7.826, 10.229, 3.114], [3.895, 6.142, 8.51], [1.028, 6.604, 8.315]], "Zr": [[5.852, 7.033, 8.397], [1.949, 0.221, 10.795], [4.235, 10.147, 8.558], [1.121, 3.461, 9.774], [3.776, 5.256, 10.545], [8.961, 4.076, 3.819], [4.966, 4.703, 3.18], [4.545, 9.586, 5.519], [7.611, 10.415, 5.28], [2.045, 6.977, 3.943], [10.692, 10.206, 5.915], [0.415, 5.249, 6.757], [8.973, 8.122, 7.587], [9.384, 0.458, 2.617]]}}, "run_times": ["melt and quench on the learned potential PET-MAD-S 1.6, 6 runs (99 to 102 atoms): 8,574 to 9,291 s each on 4 vCPUs (AMD EPYC).", "r²SCAN+rVV10 relaxation in VASP, 6 runs (99 to 102 atoms): 286 to 552 s each on 16 vCPUs (AMD EPYC, Intel Xeon).", "r²SCAN response to a field in VASP, 4 runs (99 to 102 atoms): 1,905 to 2,438 s each on 16 vCPUs (AMD EPYC).", "r²SCAN+rVV10 force constants in VASP, 4 runs (99 to 102 atoms): 473 to 1,172 s each on 16 vCPUs (AMD EPYC, Intel Xeon).", "r²SCAN+rVV10 elastic constants in VASP, 6 runs (99 to 102 atoms): 878 to 1,940 s each on 16 vCPUs (AMD EPYC, Intel Xeon).", "HSE06 levels in VASP, 4 runs (99 to 102 atoms): 222 to 443 s each on 16 vCPUs (AMD EPYC).", "r²SCAN optical spectrum in VASP, 4 runs (99 to 102 atoms): 551 to 805 s each on 16 vCPUs (AMD EPYC, Intel Xeon)."]}